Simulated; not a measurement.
{"formula": "Zn2TeS", "space_group": "Cm", "property": "dielectric response", "method": {"name": "r²SCAN perturbation theory, at 0 K", "program": "dft", "known_error": "In our tests against measurements, in r²SCAN, electronic permittivities of main-group and closed-shell compounds were typically 4% too high (65 crystals), and static ones under 20 were 4% off (85, mostly measured at room temperature)."}, "notes": ["The indices and the reflectance, at normal incidence, hold well below the gap and above the vibrations, and the polarisability is by Clausius and Mossotti's relation. A single permittivity is a mean over directions, and the single index and the reflectance follow from the mean electronic permittivity. The principal indices are listed lowest first, and the birefringence is their spread.", "Tensors have x along a and y in the plane of a and b, and a Born tensor is that of the atom at its site's listed position, with a row for each direction of the field. An element's sites are numbered in the structure's order.", "The listed frequencies are harmonic, at Γ and transverse, with each degenerate set given once. Stability away from Γ wasn't calculated.", "The static permittivity is for a cell that keeps its shape, so it leaves out any part from a piezoelectric strain.", "The values leave out spin–orbit coupling.", "The remaining notes are on the crystal's structure and ground state.", "The gap in r²SCAN is typically 20 to 30% too narrow, by our tests."], "caution": "Some of these results are doubtful; see the notes after them.", "structure": {"cell": {"a": 13.464, "b": 4.078, "c": 7.037, "beta": 100.39}, "sites": [["Zn", "2a", 0, 0, 0], ["Zn", "2a", 0.2278, 0, 0.748], ["Zn", "2a", 0.4718, 0, 0.4433], ["Zn", "2a", 0.7437, 0, 0.2031], ["Te", "2a", 0.4256, 0, 0.7915], ["Te", "2a", 0.6692, 0, 0.5256], ["S", "2a", 0.1784, 0, 0.0482], ["S", "2a", 0.921, 0, 0.275]], "relaxed_in": "r²SCAN", "starting_structure": "a calculated one from the Alexandria database"}, "values": {"static_permittivity": 10.0, "electronic_permittivity": 6.77, "ionic_permittivity": 3.25, "refractive_index": 2.6, "principal_refractive_indices": [2.59, 2.605, 2.609], "birefringence": 0.019, "reflectance_below_the_gap": 0.198, "electronic_polarisability_Å3_per_formula_unit": 14.9, "static_permittivity_tensor": [[9.87, 0, -0.05], [0, 10.2, 0], [-0.05, 0, 9.96]], "electronic_permittivity_tensor": [[6.81, 0, -0.01], [0, 6.79, 0], [-0.01, 0, 6.71]], "born_charges_e": [{"site": "Zn1", "mean": 2.05, "tensor": [[2.02, 0, 0.13], [0, 2.04, 0], [-0.05, 0, 2.09]]}, {"site": "Zn2", "mean": 1.93, "tensor": [[1.94, 0, 0.03], [0, 1.9, 0], [0.02, 0, 1.94]]}, {"site": "Zn3", "mean": 2.06, "tensor": [[2.05, 0, -0.09], [0, 2.06, 0], [0.03, 0, 2.06]]}, {"site": "Zn4", "mean": 2.16, "tensor": [[2.16, 0, -0.12], [0, 2.15, 0], [-0.03, 0, 2.17]]}, {"site": "Te1", "mean": -1.7, "tensor": [[-1.63, 0, -0.08], [0, -1.67, 0], [-0.12, 0, -1.81]]}, {"site": "Te2", "mean": -1.71, "tensor": [[-1.69, 0, -0.05], [0, -1.67, 0], [0.01, 0, -1.78]]}, {"site": "S1", "mean": -2.39, "tensor": [[-2.4, 0, 0.1], [0, -2.41, 0], [-0.05, 0, -2.35]]}, {"site": "S2", "mean": -2.39, "tensor": [[-2.45, 0, 0.07], [0, -2.41, 0], [0.21, 0, -2.32]]}], "infrared_active_frequencies_cm-1": [49, 55, 69, 76, 87, 92, 151, 160, 170, 176, 182, 185, 187, 187, 195, 245, 256, 266, 284, 288, 305], "permittivity_that_each_adds": [0.0, 0.0, 0.01, 0.0, 0.0, 0.0, 0.09, 0.1, 0.01, 0.25, 0.24, 0.17, 0.26, 0.23, 0.15, 0.68, 0.02, 0.42, 0.44, 0.11, 0.06], "other_optical_frequencies_cm-1": [], "highest_polar_longitudinal_frequency_cm-1": 321}, "ground_state": {"method": "r²SCAN", "program": "dft", "energy_above_hull_meV_per_atom": 50, "magnetic_order": "none"}, "notes_on_the_results": {"notes": ["The k-mesh may be coarse for the vibrations. It wasn't refined further, since a small error in their forces would change the static permittivity by under 4%.", "Of the 3.25 that the ions add to the mean permittivity, 0.68 comes from the vibration at 245 cm⁻¹ (kinetic energy 77% S and 22% Zn), 0.44 from that at 284 cm⁻¹ (79% S and 19% Zn) and 0.42 from that at 266 cm⁻¹ (82% S and 17% Zn). The lowest vibration that adds 0.1 or more is at 160 cm⁻¹ (69% Zn and 23% Te), and adds 0.10. The polar vibrations' mean frequency, weighted by what each adds and taken over inverse squares, is 213 cm⁻¹. That leaves out those under 151 cm⁻¹, which together add only 0.02.", "The lowest optical vibration's kinetic energy is 56% Te and 41% Zn, and the highest one's 89% S and 11% Zn."]}, "run_times": {"this_property": ["r²SCAN DFPT Γ-point phonons, permittivity and Born charges with their ground state (8 atoms, 80 k-points, 640-point k-mesh for the density and further k-points of its own for the field's response): 95 s on 16 vCPUs (AMD EPYC)."]}}